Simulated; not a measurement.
{"formula": "ScHf2Ni9", "space_group": "R-3m", "property": "Bader charges", "method": {"name": "r²SCAN, with Bader's analysis of the density", "program": "our DFT code", "known_error": "In our tests on over 100 crystals, our DFT code's and VASP's mean charges of an element differed by 0.01 e in the median, and by about 0.3 e at most, in perchlorates, where our DFT code's match a calculation with all the electrons."}, "notes": ["Sites are numbered by element in the order of the structure's list, and are given only where an element's atoms differ by 0.05 e or more.", "A Bader charge is not an oxidation state: in a salt it's usually smaller, and in an alloy it also counts how the atoms share the space.", "Our own script averages the atoms' charges, and gives any maximum of the density on a bond between two like atoms of a non-metal or metalloid to those atoms.", "Electrons between the atoms, as in an electride, count as an atom's unless the density has a maximum there.", "The values leave out spin–orbit coupling."], "caution": "The crystal's structure or ground state is in some doubt; see the notes after the results.", "structure": {"cell": {"a": 4.779, "c": 23.437}, "sites": [["Sc", "3a", 0, 0, 0], ["Hf", "6c", 0, 0, 0.1382], ["Ni", "3b", 0, 0, 0.5], ["Ni", "6c", 0, 0, 0.3339], ["Ni", "18h", 0.1644, 0.8356, 0.2489]], "relaxed_in": "r²SCAN", "starting_structure": "a calculated one from the Alexandria database"}, "values": {"mean_charges_e": {"Sc": 1.63, "Hf": 1.54, "Ni": -0.52}, "charges_of_unlike_sites_e": {"Ni1": -0.61, "Ni2": -0.37, "Ni3": -0.56}, "mean_basin_volumes_Å3": {"Sc": 10.8, "Hf": 13.5, "Ni": 13.0}}, "ground_state": {"method": "r²SCAN", "program": "our DFT code", "energy_above_hull_meV_per_atom": 62, "magnetic_order": "ferromagnetic", "kind_of_order_is_decided_in_this_method": false}, "notes_on_the_results": {"notes": ["The remaining notes are on the crystal's structure and ground state.", "Another structure of this formula, one built by analogy in space group R-3m too but with its atoms arranged differently, lies 52 meV per atom below the crystal.", "The magnetic order is undecided, since the lowest states are too close to rank with confidence. DFT often gives a metal weak moments that the real one lacks, so this one's may not be real."]}, "run_times": {"this_property": ["Our DFT code, r²SCAN single point with Bader charges (12 atoms, 784 k-points, spin-polarised): 88 s on 16 vCPUs (Intel Xeon)."]}}